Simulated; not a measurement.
{"formula": "Rb2TlNi2F7", "space_group": "I4/mmm", "property": "effective masses", "method": {"name": "r²SCAN+U without spin–orbit coupling or phonons, as the bare bands' conductivity masses, averaged over each edge's carriers at 300 K", "program": "The DFT code and BoltzTraP2 26.3.1", "known_error": "We have no test on magnets, whose masses depend strongly on the functional and the U."}, "notes": ["A carrier's mass is the harmonic mean over directions.", "The distance to the next band is the least at one k-point, among the states within 0.1 eV of the edge.", "Spin–orbit coupling on its heavy atoms can change the masses markedly.", "The moments are held in their order, which a real crystal may have lost at 300 K. Another order, even of nearly the same energy, can halve or double a heavy mass.", "Values are capped at 50 mₑ. A heavier mass is only rough, and the interpolation's noise can make it far too light.", "These masses can depend strongly on the U, and with the same U two codes differed by a quarter in one of our tests. Real carriers in such a crystal may hop as small polarons, which are left out.", "The remaining notes are on the crystal's structure and ground state.", "In our tests on five chlorides and bromides, the gap in r²SCAN with a U was up to 1.5 eV too narrow. We have tested no fluoride, whose gap may be several eV too narrow.", "r²SCAN+U can choose the wrong magnetic order, or give one to a crystal that really has none."], "values": {"electron_mass_mₑ": 2.8, "electron_masses_by_direction_mₑ": {"in the ab plane": 1.9, "along c": "over 50"}, "electron_density_of_states_mass_mₑ": 5.7, "effective_density_of_conduction_states_at_300_K_per_cm3": 3.4e+20, "distance_to_the_next_conduction_band_of_its_spin_eV": 0.0, "hole_mass_mₑ": 2.0, "hole_masses_by_direction_mₑ": {"in the ab plane": 1.3, "along c": "over 50"}, "hole_density_of_states_mass_mₑ": 4.8, "effective_density_of_valence_states_at_300_K_per_cm3": 2.6e+20, "distance_to_the_next_valence_band_of_its_spin_eV": 0.0}, "structure": {"cell": {"a": 4.092, "c": 21.898}, "sites": [["Rb", "4e", 0, 0, 0.1852], ["Tl", "2a", 0, 0, 0], ["Ni", "4e", 0, 0, 0.4063], ["F", "2b", 0, 0, 0.5], ["F", "4e", 0, 0, 0.3152], ["F", "8g", 0, 0.5, 0.0944]], "relaxed_in": "r²SCAN+U (U = 2.4 eV on Ni)", "starting_structure": "a calculated one from the Alexandria database"}, "ground_state": {"method": "r²SCAN+U", "program": "dft", "energy_above_hull_meV_per_atom": 17, "magnetic_order": "antiferromagnetic"}, "notes_on_the_results": {"notes": ["Electrons: 1.85 mₑ in the ab plane and 1800 along c, with a harmonic mean of 2.77. Their density-of-states mass, with all bands and valleys, is 5.72 mₑ. Two bands of one spin meet at the edge, to within 5 meV.", "Holes: 1.31 mₑ in the ab plane and over 450 along c, with a harmonic mean of 1.96. Their density-of-states mass, with all bands and valleys, is 4.80 mₑ. Two bands of one spin meet at the edge, to within 5 meV.", "The magnetic cell is twice as large as the crystal's primitive cell. That folds the bands, so the next band can be the same one, brought from another wavevector."]}, "run_times": {"this_property": ["r²SCAN+U single point with band energies, 7 runs (24 atoms, 100 k-points, spin-polarised): from 27 s (bands at 37 k-points) to 2.2 min (bands at 320 k-points) on 16 vCPUs, summing to 8.8 min.", "BoltzTraP2, band interpolation and Boltzmann transport (24 atoms, 12 bands, 590 irreducible k-points): 16 s on 4 vCPUs (AMD EPYC).", "Together these used 2.4 vCPU-hours."]}}